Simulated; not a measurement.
{"formula": "Cu2ZnSnTe3Se", "space_group": "Cm", "property": "quasiparticle band gap", "method": {"name": "G₀W₀ from HSE06 with the DFT code's correction for the incomplete basis, without phonons or spin–orbit coupling", "program": "The DFT code, with the basis correction from", "known_error": "In our tests on 40 compounds of Cu, G₀W₀ from HSE06 with the basis correction and the self-energy's diagonal alone missed 27 measured band gaps by 0.2 eV on average (by 5% in the median) and by 0.9 at worst, and was too wide in 20 and too narrow in 7. It lay from 0.15 eV above to 0.96 eV above the 13 measured optical gaps, which excitons can lower, and differed from them by 14% in the median. Spin–orbit coupling was included in 1 of those tests."}, "notes": ["Spin–orbit coupling on Sn and Te can narrow the gap by tenths of an eV or more where their p or d states form a band edge, above all a degenerate one.", "Coordinates of k are in the reciprocal axes of the conventional cell.", "The remaining notes are on the crystal's structure and ground state.", "r²SCAN+rVV10 puts Cu's and Ag's filled d levels too high, so such a compound's gap is typically 0.6 to 1.1 eV too narrow, and can close."], "values": {"band_gap_eV": 0.61, "gap_type": "indirect", "valence_top_at": "near k = (0, 0.09, 0)", "conduction_bottom_at": "zone-boundary point k = (1, 0, −0.5)", "least_direct_gap_eV": 0.75, "least_direct_gap_at": "Γ", "numerical_error_eV": 0.26, "quasiparticle_weight_at_valence_top": 0.74, "quasiparticle_weight_at_conduction_bottom": 0.76, "gap_between_the_same_states_in_HSE06_eV": 0.35, "gap_between_the_same_states_with_bare_exchange_eV": 5.6, "band_gap_with_spin_orbit_eV": null}, "structure": {"cell": {"a": 8.444, "b": 8.486, "c": 7.312, "beta": 125.16}, "sites": [["Cu", "4b", 0, 0.2371, 0], ["Zn", "2a", 0.48, 0, 0.4782], ["Sn", "2a", 0.0043, 0, 0.483], ["Te", "2a", 0.5993, 0, 0.2122], ["Te", "4b", 0.1306, 0.2619, 0.7618], ["Se", "2a", 0.1218, 0, 0.2209]], "relaxed_in": "r²SCAN+rVV10", "starting_structure": "a calculated one from the Open Quantum Materials Database"}, "ground_state": {"method": "r²SCAN+rVV10", "program": "dft", "energy_above_hull_meV_per_atom": 42, "band_gap_eV": 0.0, "band_gap_with_spin_orbit_eV": 0.0, "magnetic_order": "none"}, "notes_on_the_results": {"notes": ["On 72 k-points, with the screening and the empty bands cut off at 100 eV, G₀W₀'s gap is an unconverged 0.34 eV between the final edge states. Extrapolating the mesh, from 32 and 72 points, changes that by +0.07 eV. The DFT code's own correction for the incomplete basis, taken from two further runs on that finer mesh, one without it and one with it and with the program's own choice of bands and screening cutoff, changes it by +0.20 eV. An edge lies between the mesh's points, where the correction is interpolated. The numerical error is about ±0.26 eV, mostly from the basis. The basis's share of that error isn't measured for this crystal, but is taken as 40% of the correction, and at least 0.25 eV.", "The compact d levels of Cu and Zn converge very slowly with the basis in GW, so where they form a band edge, the gap rests on the DFT code's correction for that basis, and may be off by a few tenths of an eV. Its accuracy isn't established for Zn, where the error may be larger.", "The gap with spin–orbit coupling isn't given. The coupling's effect is taken from r²SCAN's band edges, and without a hybrid the crystal has hardly any gap.", "As is usual, this G₀W₀ takes only the self-energy's diagonal, and linearises the quasiparticle equation. The weights Z are from the runs without the basis correction.", "The DFT code gives the quasiparticle levels and their correction for the basis, and our own scripts extrapolate them in k-points and interpolate them onto a denser mesh of k-points."]}, "run_times": {"this_property": ["G₀W₀@HSE06 quasiparticle energies with their ground state (8 atoms, 32 k-points, 550 bands, 100 eV screening cutoff): 53 s on 16 vCPUs (AMD EPYC).", "G₀W₀@HSE06 quasiparticle energies with their ground state (8 atoms, 72 k-points, 550 bands, 100 eV screening cutoff): 85 s on 60 vCPUs (AMD EPYC).", "r²SCAN+rVV10 single point with band energies (8 atoms, 200 k-points, bands at 20 k-points): 21 s on 4 vCPUs (AMD EPYC 9R45).", "G₀W₀@HSE06 quasiparticle energies without the basis correction, with their ground state (8 atoms, 72 k-points, 550 bands, 100 eV screening cutoff): 24 min on 4 vCPUs (Intel Xeon).", "G₀W₀@HSE06 quasiparticle energies with the basis correction, with their ground state (8 atoms, 72 k-points, 347 bands, 100 eV screening cutoff): 17 min on 4 vCPUs (Intel Xeon).", "r²SCAN single point (8 atoms, 48 k-points): 11 s on 4 vCPUs (AMD EPYC).", "r²SCAN single point (8 atoms, 420 k-points): 19 s on 16 vCPUs (AMD EPYC).", "r²SCAN single point with band energies, 2 runs (8 atoms, 200 k-points): 27 s (bands at 304 k-points) and 44 s (bands at 946 k-points) on 16 vCPUs (AMD EPYC).", "r²SCAN single point with band energies (8 atoms, 200 k-points, bands at 13 k-points): 32 s on 4 vCPUs (Intel Xeon).", "Together these used 4.9 vCPU-hours."]}}